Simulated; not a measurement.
{"formula": "TaMo6", "space_group": "C2/m", "property": "orbital make-up of the electronic states", "method": {"name": "r²SCAN, with Löwdin's projections of the states", "program": "our DFT code", "known_error": "In our tests on 61 crystals, our DFT code and VASP agreed within 0.05 eV on a centre and 1 point on a share nine times in ten, but another choice of orbitals often changes a share by 10 to 60% of itself, and typically moves a centre by 0.1 eV, or by 0.3 for an early metal's d and 0.7 for a metal's p."}, "notes": ["Our DFT code projects the states on free atoms' orbitals, made orthogonal by Löwdin's method, and our own script averages over energy, so counts and shares are approximate.", "A shell's centre is the mean energy of the middle 80% of its filled states, over all its element's atoms, and its marks are the means around their 10% and 90% points. Its count includes its share of the bonds, so a formally empty shell has one too.", "Energies are from the Fermi level, and states are counted down to −17 eV. A shell may have gaps between its marks, so its centre is a mean and needn't be a level. Weight in a distant band can pull a mark far out, and the centre too.", "Densities of states are of both spins, and are converged to about 5%, except beside narrow peaks and in dips. Those at the Fermi level are averaged over about 0.1 eV, so beside a steep edge they take in its tail.", "The rest of the states lies in shells that aren't named, such as most elements' outer s, or in no orbital, as between the atoms. Most metals' empty p shells aren't projected on, so their neighbours' counts and shares take in part of that weight.", "These states are calculated without spin–orbit coupling, which would split Ta 5d."], "caution": "The crystal's structure or ground state is in some doubt; see the notes after the results.", "values": {"filled_shells": {"Ta 5d": {"electrons_per_atom": 3.9, "centre_eV": -2.64, "lower_mark_eV": -4.5, "upper_mark_eV": -0.8}, "Mo 4d": {"electrons_per_atom": 5.2, "centre_eV": -2.79, "lower_mark_eV": -4.6, "upper_mark_eV": -1.1}}, "states_at_the_fermi_level_per_eV_per_atom": 0.47, "mean_states_per_eV_per_atom_in_ranges_from_the_fermi_level": {"−1.5 to 0 eV": 0.74, "−0.3 to 0 eV": 0.48, "0 to 0.3 eV": 0.52, "0 to 1.5 eV": 0.8}, "shares_at_the_fermi_level_percent": {"Mo 4d": 74, "Ta 5d": 10, "the rest": 16}, "states_at_the_fermi_level_per_eV_per_atom_of_its_element": {"Ta 5d": 0.35, "Mo 4d": 0.41}}, "structure": {"cell": {"a": 9.51, "b": 4.483, "c": 5.255, "beta": 95.65}, "sites": [["Ta", "2a", 0, 0, 0], ["Mo", "4i", 0.1434, 0, 0.5671], ["Mo", "4i", 0.2873, 0, 0.1422], ["Mo", "4i", 0.4281, 0, 0.7108]], "relaxed_in": "r²SCAN", "starting_structure": "a calculated one from the Alexandria database"}, "ground_state": {"method": "r²SCAN", "program": "our DFT code", "energy_above_hull_meV_per_atom": 6, "magnetic_order": "none"}, "notes_on_the_results": {"notes": ["Within 1.5 eV of the Fermi level the density of states, per eV and atom and averaged over about 0.1 eV, is highest (1.68) at the lower end of that range. Within 1.5 eV of the Fermi level it is lowest (0.47) at the Fermi level.", "The remaining notes are on the crystal's structure and ground state.", "Another structure of this formula, one from Alexandria in space group I4/mmm, lies 6 meV per atom below the crystal."]}, "run_times": {"this_property": ["Our DFT code, r²SCAN single point with density of states (7 atoms, 567 k-points, 3,328-point k-mesh for the density of states): 44 s on 16 vCPUs (Intel Xeon)."]}}